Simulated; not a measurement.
{"formula": "Ag5Zn3", "space_group": "P4/mmm", "property": "orbital make-up of the electronic states", "method": {"name": "r²SCAN, with Löwdin's projections of the states", "program": "our DFT code", "known_error": "In our tests on 61 crystals, our DFT code and VASP agreed within 0.05 eV on a centre and 1 point on a share nine times in ten, but another choice of orbitals often changes a share by 10 to 60% of itself, and typically moves a centre by 0.1 eV, or by 0.3 for an early metal's d and 0.7 for a metal's p."}, "notes": ["Our DFT code projects the states on free atoms' orbitals, made orthogonal by Löwdin's method, and our own script averages over energy, so counts and shares are approximate.", "A shell's centre is the mean energy of the middle 80% of its filled states, over all its element's atoms, and its marks are the means around their 10% and 90% points. Its count includes its share of the bonds, so a formally empty shell has one too.", "In our tests against measurement (in arXiv:1505.05245 and arXiv:2007.11150), r²SCAN put the d states of Zn and Cd 1.6 to 3.2 eV too high.", "Energies are from the Fermi level, and states are counted down to −12 eV, or −17 for Zn 3d. A shell may have gaps between its marks, so its centre is a mean and needn't be a level. Weight in a distant band can pull a mark far out, and the centre too.", "Densities of states are of both spins, and are converged to about 5%, except beside narrow peaks and in dips. Those at the Fermi level are averaged over about 0.1 eV, so beside a steep edge they take in its tail."], "caution": "Some of these results are doubtful; see the notes after them.", "structure": {"cell": {"a": 2.961, "c": 14.579}, "sites": [["Ag", "1a", 0, 0, 0], ["Ag", "2g", 0, 0, 0.2412], ["Ag", "2h", 0.5, 0.5, 0.3801], ["Zn", "1b", 0, 0, 0.5], ["Zn", "2h", 0.5, 0.5, 0.1217]], "relaxed_in": "r²SCAN", "starting_structure": "a calculated one from the Alexandria database"}, "values": {"filled_shells": {"Ag 4d": {"electrons_per_atom": 9.9, "centre_eV": -5.15, "lower_mark_eV": -6.5, "upper_mark_eV": -4.0}, "Zn 3d": {"electrons_per_atom": 10.0, "centre_eV": -7.81, "lower_mark_eV": -8.1, "upper_mark_eV": -7.0}}, "states_at_the_fermi_level_per_eV_per_atom": 0.27, "mean_states_per_eV_per_atom_in_ranges_from_the_fermi_level": {"−1.5 to 0 eV": 0.27, "−0.3 to 0 eV": 0.27, "0 to 0.3 eV": 0.26, "0 to 1.5 eV": 0.23}, "shares_at_the_fermi_level_percent": {"Ag 4d": 9, "Zn 3d": 1, "the rest": 90}, "states_at_the_fermi_level_per_eV_per_atom_of_its_element": {"Ag 4d": 0.04, "Zn 3d": 0.005}}, "ground_state": {"method": "r²SCAN", "program": "our DFT code", "energy_above_hull_meV_per_atom": 14, "magnetic_order": "none"}, "notes_on_the_results": {"notes": ["Within 1.5 eV of the Fermi level the density of states, per eV and atom and averaged over about 0.1 eV, is highest (0.28) at −0.45 eV. Within 1.5 eV of the Fermi level it is lowest (0.19) at the upper end of that range.", "The rest of the states lies in shells that aren't named, such as most elements' outer s, or in no orbital, as between the atoms. At the Fermi level it is so large that the named shells are a poor description. Most metals' empty p shells aren't projected on, so their neighbours' counts and shares take in part of that weight."]}, "run_times": {"this_property": ["Our DFT code, r²SCAN single point with density of states (8 atoms, 432 k-points, 2,420-point k-mesh for the density of states): 20 s on 16 vCPUs (Intel Xeon)."]}}